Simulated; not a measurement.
{"formula": "Sr2Ni4InAs3", "space_group": "P-4m2", "property": "relaxed structure and formation energy", "method": {"name": "r²SCAN", "program": "our DFT code", "known_error": "On compounds other than oxides and halides in our tests, it missed measured formation enthalpies by 0.06 eV per atom and volumes by 1.6% on average. Its competing phases and elements may have used any of our builds. Put on one zero, their energies agreed within 0.13 meV per atom in nine of ten, but about one magnetic run in fifty ended in another state."}, "notes": ["A learned potential took the relaxation's first steps, and DFT finished it. No distortion of lower symmetry was looked for, except any that an order of spins or orbitals brings, so the crystal may be unstable against one.", "The hull is built from a list of measured and predicted phases of these elements, in the same method. Most of those were relaxed by a learned potential and then loosely by DFT, which in a few left the potential's cell as it was.", "In our tests the cohesive energies of 22 transition metals missed by 0.4 eV per atom on average, and a compound carries its elements' errors in proportion.", "The states at the Fermi level are averaged over about 0.1 eV.", "A label such as Ni1 counts that element's sites, in the structure's order.", "Our list of phases has no other structure of this formula, so none was compared."], "structure": {"cell": {"a": 4.226, "c": 9.999}, "sites": [["Sr", "2g", 0, 0.5, 0.2382], ["Ni", "1a", 0, 0, 0], ["Ni", "1b", 0.5, 0.5, 0], ["Ni", "2g", 0, 0.5, 0.6394], ["In", "1c", 0.5, 0.5, 0.5], ["As", "1d", 0, 0, 0.5], ["As", "2g", 0, 0.5, 0.8789]], "relaxed_in": "r²SCAN", "before_relaxation": {"source": "a calculated one from the Alexandria database", "space_group": "P-4m2", "cell": {"a": 4.262, "c": 10.102}, "sites": [["Sr", "2g", 0, 0.5, 0.2376], ["Ni", "1a", 0, 0, 0], ["Ni", "1b", 0.5, 0.5, 0], ["Ni", "2g", 0, 0.5, 0.6413], ["In", "1c", 0.5, 0.5, 0.5], ["As", "1d", 0, 0, 0.5], ["As", "2g", 0, 0.5, 0.8791]]}}, "values": {"formation_energy_eV_per_atom": -0.597, "energy_above_hull_meV_per_atom": 98, "cohesive_energy_eV_per_atom": 3.92, "band_gap_eV": 0.0, "states_at_fermi_level_per_eV_per_atom": 0.66, "unenhanced_sommerfeld_coefficient_mJ_per_K2_per_mol_of_atoms": 1.57, "density_g_per_cm3": 6.97, "volume_Å3_per_atom": 17.85, "magnetic_order": "none", "dimensions_of_bonding": 3, "is_polar": false, "nearest_neighbours_Å": {"Ni–As": 2.39, "Ni–In": 2.53, "Sr–Ni": 3.18}, "neighbours": {"Sr": "8 Ni (4 at 3.18 and 4 at 3.23 Å), 6 As (4 at 3.21 and 2 at 3.36 Å) and 2 In at 3.36 Å [1 more As at 3.59 Å]", "Ni1 and Ni2": "4 As at 2.44 Å, 4 Ni at 2.99 Å and 4 Sr at 3.18 Å [NiAs₄ tetrahedron, angles 104 to 120°]", "Ni3": "3 As (1 at 2.39 and 2 at 2.53 Å), 2 In at 2.53 Å and 4 Sr at 3.23 Å", "In": "4 Ni at 2.53 Å, 4 As at 2.99 Å and 4 Sr at 3.36 Å", "As1": "4 Ni at 2.53 Å, 4 In at 2.99 Å and 4 Sr at 3.36 Å [distorted AsNi₄In₄Sr₄ cuboctahedron]", "As2": "5 Ni (1 at 2.39 and 4 at 2.44 Å) and 4 Sr at 3.21 Å"}, "lowest_mixture_of_other_formulas": [{"formula": "SrNi5As3", "space_group": "Cmcm", "share_of_atoms": 0.45, "formation_energy_eV_per_atom": -0.551, "structure_is_from": "the Materials Project"}, {"formula": "Sr3InAs3", "space_group": "Pnma", "share_of_atoms": 0.35, "formation_energy_eV_per_atom": -1.212, "structure_is_by_analogy": true}, {"formula": "NiIn", "space_group": "P6/mmm", "share_of_atoms": 0.1, "formation_energy_eV_per_atom": -0.222, "structure_is_from": "the Materials Project"}, {"formula": "Ni", "share_of_atoms": 0.1}], "energy_above_that_mixture_meV_per_atom": 98}, "repeats": [{"of": "relaxation and ground state", "report": ["VASP relaxed Sr₂Ni₄InAs₃ again in r²SCAN, from our DFT code's structure but with its own starting spins, with VASP's own PAW files and energies of the elements. Our DFT code's values are in brackets.", "It has space group P-4m2, with a = 4.220 Å (4.226 Å), c = 10.009 Å (9.999 Å), and no atom shifted by more than 0.004 Å within the cell.", "Formation energy: −0.599 eV per atom (−0.597).", "Volume: 17.82 Å³ per atom (17.85).", "Gap: 0.00 eV (0.00)."], "run_times": {"this_calculation": ["The learned potential PET-OMat, finite-difference Hessian to precondition DFT's relaxation (10 atoms): 11 s on 4 vCPUs (AMD EPYC)."]}}], "notes_on_the_results": {"notes": ["Through its 6 As, Sr shares faces with 2 Sr, edges with 2 Sr, 9 Ni and 2 In, and corners with 8 Sr (Sr–As–Sr 127 to 137°), 10 Ni and 4 In. Through their 4 As, Ni1 and Ni2 each share edges with 4 Sr and 4 Ni, and corners with 8 Sr and 8 Ni (Ni–As–Ni 120°). Through its 3 As, Ni3 shares edges with 5 Sr and 2 In, and corners with 2 Sr, 10 Ni (Ni–As–Ni 108 to 120°) and 4 In. Through its 4 As, In shares edges with 4 Sr, 4 Ni and 4 In, and corners with 8 Sr, 8 Ni and 4 In (In–As–In 180°).", "The formation energy is relative to fcc Sr (ferromagnetic in r²SCAN, unlike the real metal; the moments lower that metal by about 8 meV per Sr atom), ferromagnetic fcc Ni, tetragonal In and black As (not its usual form).", "No lower state came from starting with parallel or opposed spins."]}, "run_times": {"relaxation_and_ground_state": ["The learned potential PET-OMat, first guess at the structure, which DFT may not use (10 atoms): 8 s on 4 vCPUs (AMD EPYC).", "Our DFT code, r²SCAN single point, 9 runs (10 atoms): from 7 s (196 k-points, light settings) to 14 s (196 k-points, spin-polarised, light settings) on 4 vCPUs (AMD EPYC), summing to 1.8 min.", "Our DFT code, r²SCAN single point, 3 runs (20 atoms, spin-polarised, light settings): from 21 s (98 k-points) to 66 s (128 k-points) on 16 vCPUs (Intel Xeon), summing to 1.9 min.", "Our DFT code, r²SCAN relaxation (10 atoms, 256 k-points, 4 steps): 12 s on 16 vCPUs (Intel Xeon).", "Our DFT code, r²SCAN single point with band energies (10 atoms, 256 k-points, bands at 126 k-points): 12 s on 16 vCPUs (Intel Xeon).", "Together these used 45 vCPU-minutes."]}}